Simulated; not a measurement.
{"property": "how strain changes a point defect's energies", "host": "L1₂ Al3Sc", "formula": "Al3Sc", "defect": "Fe on a site of Sc", "symbol": "Fe_Sc", "method": "Plane-wave PAW DFT, in a supercell of 108 sites with 6×6×6 k-points, Methfessel–Paxton smearing of 0.2 eV and the defect's own symmetry, at 0 K and without vibrations, dispersion or spin–orbit coupling. It started on that site and was rattled and relaxed, and no other site was searched. PBEsol relaxed the atoms to 0.005 eV/Å without strain, and to 0.01 at each strain of the series. r²SCAN and RPBE each moved the atoms again, without strain. Each method has its own lattice and elastic constants, and its cutoff's middle is 390 eV in PBEsol, 570 eV in r²SCAN and 390 eV in RPBE. Each relaxed cell was searched for lower electronic states of that symmetry. A strained one starts from the unstrained structure and magnetic order, so another form may come lower under strain. Dipoles come from the stress less the perfect supercell's, averaged over the defect's own symmetry.", "known_error": "On about 4×4×4 k-points the main method (PBEsol, or RPBE in Fe, Co and Ni) missed 63 measured volumes of solutes and vacancies in elemental metals by just over 25% of their mean size on average, with every clear sign right, which narrowly fails a mark that was set beforehand. It was worst in iron and for both vacancies that were checked, whose contractions came out about twice the measured ones. No compound was checked. The series' departures from straight lines depend on the k-mesh, and are unsure.", "definitions": "Strain and stress are positive in tension. The conventional cell's a lies along x and its b in the plane of x and y, and tensors are listed as xx, yy, zz, yz, xz and xy. The elastic dipole is minus the formation energy's slope in the strain, with the atoms' chemical potentials fixed. The relaxation volume is that energy's slope in the pressure, where 1 Å³ is 6.24 meV/GPa. It's the crystal's change of volume at a fixed number of sites. An atom's listed neighbours are only its nearest, and may leave out bonds that are over about a tenth longer. Under biaxial strain the crystal is a film on the named plane with a free face, and under uniaxial stress a bar along the named direction with free sides, both by linear elasticity.", "notes": [], "host_crystal": {"space_group": "Pm-3m", "a_b_c_Å": {"PBEsol": [4.071, 4.071, 4.071], "r²SCAN": [4.086, 4.086, 4.086], "RPBE": [4.138, 4.138, 4.138]}, "volume_per_atom_Å3": {"PBEsol": 16.87, "r²SCAN": 17.06, "RPBE": 17.71}, "bulk_modulus_GPa": {"PBEsol": 92, "r²SCAN": 94, "RPBE": 83}, "elastic_constants_in_PBEsol_GPa": {"C11": 192, "C12": 42, "C44": 78}}, "structure_in_PBEsol": {"point_group_within_0.04_Å": "m-3m", "in_words": "One Fe has 12 Al at 2.80 Å, and lies on a site of Sc, which in the perfect crystal has 12 neighbours at a mean 2.88 Å. The largest moments, in μB, are 2.19 on Fe.", "nearest_atoms_Å": ["Fe 0.00 0.00 0.00", "Al 1.98 0.00 1.98", "Al 1.98 1.98 0.00", "Al 1.98 0.00 -1.98", "Al 1.98 -1.98 0.00", "Al -0.01 1.98 1.98", "Al -0.01 -1.98 -1.98", "Al -1.99 -1.98 0.00", "Al -0.01 1.98 -1.98", "Al -1.99 0.00 1.98", "Al -1.99 1.98 0.00", "Al -1.99 0.00 -1.98", "Al -0.01 -1.98 1.98"]}, "change_in_the_cell's_moment_μB": {"PBEsol": 2.4, "r²SCAN": 3.1, "RPBE": 2.8}, "guest's_moment_μB": {"PBEsol": 2.2, "r²SCAN": 2.7, "RPBE": 2.4}, "Bader_charges_and_volumes_in_PBEsol": "Fe -0.56 e and 17.1 Å³; the perfect host's Al -0.36 e and 18.4 Å³; the perfect host's Sc +1.09 e and 12.2 Å³", "elastic_dipole_eV": {"PBEsol": [-5.5, -5.5, -5.5, 0.0, 0.0, 0.0], "r²SCAN": [-5.2, -5.2, -5.2, 0.0, 0.0, 0.0], "RPBE": [-4.7, -4.7, -4.7, 0.0, 0.0, 0.0]}, "relaxation_volume_Å3": {"PBEsol": -9.6, "r²SCAN": -8.8, "RPBE": -9.2}, "slopes_of_the_formation_energy": {"meV_per_%_of_biaxial_strain": {"(0 0 1)": {"PBEsol": 86, "r²SCAN": 82, "RPBE": 74}}, "meV_per_%_of_strain_under_uniaxial_stress": {"[1 0 0]": {"PBEsol": 35, "r²SCAN": 34, "RPBE": 31}}}, "agreement_of_the_methods": "Each of the defect's volumes and slopes has 3 methods. Of the 3 that aren't close to zero, they agree on every sign, and their range is a median 14% of the largest size.", "series_in_PBEsol": {"hydrostatic_pressure": {"volume_change_%": [-1.5, 0.0, 1.5], "pressure_GPa": [1.42, 0.0, -1.33], "defect": {"change_in_formation_energy_meV": [-85, 0, 81], "mean_distance_from_Fe_to_its_12_nearest_Al_Å": [2.787, 2.801, 2.815]}}, "biaxial_strain_on_(0 0 1)": {"strain_%": [-2.0, -1.0, 0.0, 1.0, 2.0], "stress_GPa": [-4.75, -2.26, 0.0, 2.05, 3.88], "volume_change_per_unit_strain": 1.56, "defect": {"change_in_formation_energy_meV": [-211, -96, 0, 77, 137], "mean_distance_from_Fe_to_its_12_nearest_Al_Å": [2.774, 2.787, 2.801, 2.814, 2.827]}}, "uniaxial_stress_along_[1 0 0]": {"strain_%": [-1.0, 0.0, 1.0], "stress_GPa": [-1.79, 0.0, 1.74], "volume_change_per_unit_strain": 0.64, "defect": {"change_in_formation_energy_meV": [-40, 0, 30], "mean_distance_from_Fe_to_its_12_nearest_Al_Å": [2.795, 2.801, 2.806]}}}, "run_times": ["PBEsol relaxation, in the DFT code (108 atoms): 168 s on 32 vCPUs (AMD EPYC).", "PBEsol relaxation and search for lower states of the perfect supercell, in the DFT code (108 atoms): 32 s on 32 vCPUs (AMD EPYC).", "PBEsol relaxation and search for lower states, in the DFT code (108 atoms): 337 s on 32 vCPUs (AMD EPYC).", "PBEsol relaxations and searches for lower states under strain of the perfect supercell, in the DFT code, 3 runs (108 atoms): 64 to 221 s each on 32 vCPUs (AMD EPYC).", "PBEsol relaxations and searches for lower states under strain, in the DFT code, 3 runs (108 atoms): 392 to 2,896 s each on 32 vCPUs (Intel Xeon).", "r²SCAN relaxation and search for lower states of the perfect supercell, in the DFT code (108 atoms): 53 s on 32 vCPUs (AMD EPYC).", "r²SCAN relaxation and search for lower states, in the DFT code (108 atoms): 1,217 s on 32 vCPUs (AMD EPYC).", "RPBE relaxation and search for lower states of the perfect supercell, in the DFT code (108 atoms): 46 s on 32 vCPUs (AMD EPYC).", "RPBE relaxation and search for lower states, in the DFT code (108 atoms): 324 s on 32 vCPUs (AMD EPYC)."]}